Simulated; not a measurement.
{"formula": "Ag2InAsS4", "space_group": "P1", "property": "spin–orbit splittings at the band edges", "method": {"name": "r²SCAN with spin–orbit coupling", "program": "dft", "known_error": "In our tests on 11 semiconductors with no atom heavier than tellurium, r²SCAN's split-off energies were typically 5% under the measured ones (in Carrier and Wei, arXiv:cond-mat/0403409), while its gaps are usually too narrow, and its spin splittings have had only one test against measurement (Sakano et al., arXiv:1205.3005)."}, "notes": ["The bands, and so the gap, were made self-consistent with spin–orbit coupling, with no atom moved.", "Coordinates of k are in the reciprocal axes of the conventional cell.", "The remaining notes are on the crystal's structure and ground state.", "r²SCAN puts Cu's and Ag's filled d levels too high, so such a compound's gap is typically 0.6 to 1.1 eV too narrow, and can close."], "caution": "Some of these results are doubtful; see the notes after them.", "values": {"r²SCAN_gap_without_the_coupling_eV": 0.92, "r²SCAN_gap_with_the_coupling_eV": 0.9, "valence_top_at": "near k = (0, 0.47, 0.51)", "conduction_bottom_at": "near k = (0.15, 0.27, 0.51)", "valence_spin_splitting_meV": 4, "valence_spin_splitting_coefficient_α_eV_Å": 0.09, "conduction_spin_splitting_meV": 16}, "structure": {"cell": {"a": 4.104, "b": 6.75, "c": 6.445, "alpha": 82.16, "beta": 72.65, "gamma": 92.71}, "sites": [["Ag", "1a", 0, 0, 0], ["Ag", "1a", 0.2006, 0.7935, 0.5744], ["In", "1a", 0.501, 0.4928, 0.0589], ["As", "1a", 0.7913, 0.2636, 0.5277], ["S", "1a", 0.2399, 0.1362, 0.2927], ["S", "1a", 0.5733, 0.8304, 0.8388], ["S", "1a", 0.8697, 0.5737, 0.3101], ["S", "1a", 1.0244, 0.3683, 0.7815]], "relaxed_in": "r²SCAN", "starting_structure": "a calculated one from the Alexandria database"}, "ground_state": {"method": "r²SCAN", "program": "dft", "energy_above_hull_meV_per_atom": 67, "magnetic_order": "none"}, "notes_on_the_results": {"notes": ["r²SCAN's gap with the coupling, 0.90 eV, is well under HSE06's with spin–orbit coupling, 1.51, which can make the spin splittings many times too large.", "Without the coupling, neither edge is a threefold level that lies clear of the other bands, so no split-off energy is given.", "Spins at the valence edge: the band's two branches lie 3.9 meV apart. The edge lies 0.028 Å⁻¹ from the zone-boundary point k = (0, 0.5, 0.5), where time reversal makes them meet, and under 1 meV higher than the band there. Near that point they part by 2αk, with a linear coefficient α of 0.09 eV Å roughly along [3 −2 1], 0.05 roughly along [2 1 −1], and next to nothing at right angles to both. The spins mix Rashba's pattern with a radial one. Their component along any one axis makes up at most 75% of their squared length, with each direction of k weighted by its splitting squared. Rashba's pattern makes up 50% of the spins' squared length, with the same weights.", "Spins at the conduction edge: the band's two branches lie 16 meV apart, with their spins roughly along [1 1 −3]. The edge is a valley away from the k-points at which time reversal makes them meet, so it has no linear coefficient. Of such points the band comes nearest to the edge at Γ, 99 meV higher, near which its branches part by 2αk, with α of 0.11 eV Å along [1 0 −2], 0.07 roughly along [1 −3 1], and next to nothing at right angles to both.", "The remaining notes are on the crystal's structure and ground state.", "The crystal's relaxation moved far from the starting structure."]}, "run_times": {"this_property": ["r²SCAN+SOC single point with band energies (8 atoms, 96 k-points, with a search for the band edges over many further k-points): 32 s on 16 vCPUs (AMD EPYC)."]}}